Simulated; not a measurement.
{"formula": "PdPt12Sn3", "space_group": "P4/mmm", "property": "Mössbauer parameters", "of": {"nucleus": "119Sn"}, "method": {"name": "r²SCAN", "program": "dft", "known_error": "In our tests its isomer shifts missed 27 measured ones by 0.12 mm/s on average, and its splittings were typically a quarter off, and too large for tin(II)."}, "notes": ["The parameters are for atoms at rest. Velocities are for the γ ray of 23.87 keV. The splitting has the sign of eQVzz, for the excited level's tabulated quadrupole moment Q of −132 mb (Stone, IAEA, INDC(NDS)-0833, 2021). A site's number counts its element's sites in the structure's order.", "The isomer shift is against CaSnO₃ or SnO₂, from the density at the nucleus by a straight line that is fitted to the measured shifts of 27 sites. How well it ranks similar crystals hasn't been tested.", "Spin–orbit coupling is left out, which can move the gradients at and beside Pt and Sn. In our tests it moved some heavy elements' by next to nothing, and Bi's in Bi₂Se₃ by over half."], "values": {"sites": {"Sn1": {"isomer_shift_mm_per_s": 1.4, "quadrupole_splitting_mm_per_s": -0.03, "Vzz_1e21_V_per_m2": 0.41, "asymmetry": 0, "Vzz_axis": "along c"}, "Sn2": {"isomer_shift_mm_per_s": 1.28, "quadrupole_splitting_mm_per_s": 0.08, "Vzz_1e21_V_per_m2": -0.92, "asymmetry": 0, "Vzz_axis": "along c"}}, "mean_isomer_shift_mm_per_s": 1.32}, "structure": {"cell": {"a": 3.997, "c": 16.041}, "sites": [["Pd", "1a", 0, 0, 0], ["Pt", "1c", 0.5, 0.5, 0], ["Pt", "1d", 0.5, 0.5, 0.5], ["Pt", "2h", 0.5, 0.5, 0.2494], ["Pt", "4i", 0, 0.5, 0.1222], ["Pt", "4i", 0, 0.5, 0.3735], ["Sn", "1b", 0, 0, 0.5], ["Sn", "2g", 0, 0, 0.243]], "relaxed_in": "r²SCAN", "starting_structure": "a calculated one from the Alexandria database"}, "ground_state": {"method": "r²SCAN", "program": "dft", "energy_above_hull_meV_per_atom": 28, "magnetic_order": "none"}, "notes_on_the_results": {"notes": ["By Löwdin's projections, Sn1's valence shell holds 1.44 s and 2.57 p electrons, of which the p orbital along the axis of Vzz holds 0.86 electrons, and the two across it 0.86 each on average; Sn2's valence shell holds 1.40 s and 2.62 p electrons, of which the p orbital along the axis of Vzz holds 0.89 electrons, and the two across it 0.87 each on average. These counts move charge from anions to cations, so they compare only between sites with like neighbours, and to about 0.03 electron. In our tests an imbalance of under 0.2 electron followed the gradient poorly. In a few test crystals an s electron was worth about +3.6 mm/s of shift, and a p electron −0.4."]}, "run_times": {"this_property": ["r²SCAN single point with electric field gradients (16 atoms, 726 k-points): 13 s on 16 vCPUs (AMD EPYC).", "r²SCAN single point with electric field gradients (16 atoms, 324 k-points): 48 s on 4 vCPUs (Intel Xeon).", "r²SCAN single point (16 atoms, 864 k-points): 31 s on 16 vCPUs (Intel Xeon).", "Together these used 15 vCPU-minutes."]}}